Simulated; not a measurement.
{"compound": "Fe(C17H29)(P5)", "formula": "C17H29FeP5", "g_per_mol": 444.1, "ligands_with_charges_guessed_from_their_bond_lengths": {"C17H29": "CC(C)(C)c1cc(C(C)(C)C)[c-](C(C)(C)C)c1, bound by 5 C", "P5": "p1pp[p-]p1, bound by 5 P"}, "crystal": "The start is a measured structure (at 123 K, Fleischmann et al., 2015, doi:10.1039/C4SC02353F; COD 1517875). As it's used here, it's in P2_1/c and is made of molecules, with 4 C17H29FeP5 in a primitive cell.", "method": "Plane-wave PAW DFT in VASP 6.6.1, at 520 eV, without spin–orbit coupling. rev-vdW-DF2 relaxed the crystal, with its cell and in its starting symmetry unless a mode at Γ proved clearly unstable, and the free molecule. r²SCAN-D4, r²SCAN+rVV10 and, in all but the dearest crystals, PBE0-D4 are single points on those structures. The compound is taken to stay this crystal and to evaporate whole: melting, other crystal forms, the loss of a ligand and decomposition weren't calculated, so a value doesn't show that it can be sublimed. Each molecule is in a cube that keeps it over 9 Å from its images, with a dipole correction. The crystal's k-mesh is 2×2×1 for its energies, in a primitive cell of 9.0×10.1×25.3 Å, and repeats over at least 10.5 Å for its relaxation. PBE0's exact exchange is cut off at 7 Å in both phases. No larger or smaller molecule was tried in the vapour. Its vibrations weren't calculated, so it has no vapour pressure, and the crystal's stability is untested.", "known_errors": ["In a check against measurements, rev-vdW-DF2 met our marks for enthalpies and temperatures, but missed our mark for changes between like compounds. They're mostly halides, carbonyls, cyclopentadienyls and β-diketonates, with no amide or alkoxide. Some vibrations, single points and gases' shapes were redone after its first scores.", "On 69 measured crystals the enthalpy's mean error was 13% in rev-vdW-DF2, 13% in r²SCAN-D4, 19% in r²SCAN+rVV10 and 11% in PBE0-D4, with biases of +8%, +3%, +17% and +3%. Part of that is the measurements', as two of one compound differ by 13% on average, in the 39 that have several. In rev-vdW-DF2 the change between 92 like pairs was off by 14 kJ/mol (81% of its mean size), with the right sign in 40 of the 53 changes of 10 kJ/mol or more.", "On 29, the kelvins at which a measured pressure is reached were off by 8%, 12%, 8% and 12%, in that order of methods, and the pressures by a mean 1.0, 1.6, 1.0 and 1.7 powers of ten. For the 16 metal-organics, hypothetical packings included, log10 of the calculated pressure over the measured one averaged +1.2, +1.9, +0.1 and +2.4, and 9 M(acac)3's entropies of sublimation were 12 to 20% too high, which r²SCAN+rVV10's high enthalpies offset.", "Hypothetical packings were off by 24% in 25 enthalpies and 15% in 6 temperatures, in rev-vdW-DF2. The worst temperature, ZrBr4's, was off by -44%.", "A second DFT program, our DFT code, repeated 44 early crystals' static energies on the same structures. It differed by a mean 1.5% in r²SCAN+rVV10, but was always lower in rev-vdW-DF2: by 4 to 7% for compounds with carbon, and by up to 18% for halides.", "In small crystals, 680 eV (six tested) or finer grids (five) moved the static energies by 0.6% at most. Another 3 Å on the least vacuum and the mesh's least repeat (eleven) moved them by up to 0.3%, or 2% in SbI3. A larger cell for the vibrations moved six crystals' entropies by up to 1.6%, and their lowest optical modes by up to 7%, but in 39 whose first cell had forces of over 0.04 eV/Å it moved the entropy by up to 6%, and in 17 of those a low mode by 10 to 58%. ", "For a random 30 early molecules of over 35 atoms, a longer search of the gas's shapes, from another seed, gained at most 0.6 kJ/mol (0.3% of the static energy). "], "spin": {"net_unpaired_electrons": "0", "about": "No other spin of the crystal's own molecule was calculated."}, "sublimation": [{"change": "Fe(C17H29)(P5), crystal → Fe(C17H29)(P5), gas", "static_energy_kJ_per_mol": {"rev-vdW-DF2": 137.1, "r²SCAN-D4": 117.1, "r²SCAN+rVV10": 135.6, "PBE0-D4": 117.6, "range": "20.0 kJ/mol, 16% of their mean size"}, "enthalpy_at_298_K_kJ_per_mol_guessed_as_2RT_less": {"rev-vdW-DF2": 132.1, "r²SCAN-D4": 112.2, "r²SCAN+rVV10": 130.7, "PBE0-D4": 112.6, "range": "19.9 kJ/mol, 16% of their mean size"}}], "parts_of_the_first_static_energy_kJ_per_mol": {"parting_the_rigid_molecules_in_rev-vdW-DF2": 140.6, "their_relaxing_in_the_gas_in_rev-vdW-DF2": -3.6, "the_D4_term_of_r²SCAN-D4": 85.7, "the_D4_term_of_PBE0-D4": 136.8}, "in_rev-vdW-DF2": {"mean_bonds_Å": {"measured": {"Fe–P": 2.378, "Fe–C": 2.105}, "relaxed_crystal": {"Fe–P": 2.374, "Fe–C": 2.096}, "gas": {"Fe–P": 2.377, "Fe–C": 2.096}}, "crystal": {"density_g_per_cm3": 1.425, "short_contacts_between_molecules_Å": {"P···H": 2.82, "H···H": 2.26, "C···H": 2.93}, "space_group": "P2_1/c", "hall_symbol": "-P 2ybc", "cell_Å_and_degrees": [9.003, 25.347, 10.076, 90.0, 115.759, 90.0], "fractional_sites": "Fe 0.3832 0.6349 0.4600; P 0.4424 0.6124 0.2583; P 0.5955 0.5786 0.4664; P 0.4140 0.6940 0.2900; P 0.6703 0.6402 0.6263; P 0.5495 0.7109 0.5195; C 0.5057 0.5509 0.8227; C 0.4920 0.6464 0.8849; C 0.2491 0.5872 0.8272; C 0.1034 0.7560 0.3715; C 0.9349 0.7003 0.1592; C 0.8826 0.6990 0.3833; C 0.0343 0.5853 0.0883; C 0.1064 0.5100 0.2602; C 0.8660 0.5647 0.2304; C 0.3947 0.5998 0.7894; C 0.0181 0.7017 0.3278; C 0.0412 0.5671 0.2376; C 0.2428 0.6623 0.5622; C 0.2561 0.5759 0.5082; C 0.3128 0.6129 0.6266; C 0.1362 0.6563 0.4075; C 0.1453 0.6008 0.3727; H 0.4383 0.5163 0.7580; H 0.5519 0.5405 0.9402; H 0.6126 0.5581 0.7992; H 0.5978 0.6571 0.8630; H 0.5386 0.6360 0.0025; H 0.4136 0.6816 0.8665; H 0.1688 0.6220 0.8097; H 0.2970 0.5755 0.9439; H 0.1732 0.5549 0.7579; H 0.1941 0.7612 0.3264; H 0.1673 0.7624 0.4912; H 0.0091 0.7871 0.3247; H 0.8512 0.7344 0.1194; H 0.8599 0.6649 0.1138; H 0.0258 0.7037 0.1139; H 0.7949 0.7319 0.3362; H 0.9365 0.7019 0.5043; H 0.8122 0.6619 0.3513; H 0.0546 0.6276 0.0824; H 0.1296 0.5648 0.0672; H 0.9132 0.5752 0.9980; H 0.2368 0.5086 0.2801; H 0.0340 0.4871 0.1597; H 0.0946 0.4902 0.3526; H 0.8715 0.5526 0.3378; H 0.7918 0.5353 0.1472; H 0.8011 0.6026 0.2003; H 0.2643 0.6994 0.6225; H 0.2916 0.5345 0.5191"}, "gas": {"Fe(C17H29)(P5)": {"search": "The learned potential OrbMol-v2 relaxed 40 shaken starts, with any groups turned, and no other isomer tried. DFT relaxed the shape that it has in the crystal's start, and the potential's lowest. They ended within 0.3 kJ/mol. One ring was then turned halfway to its next atom and it was relaxed again, which gained under 0.3 kJ/mol, if anything.", "ligand_atoms_at_bonding_distance": "Fe has 5 C and 5 P", "dipole_D": 4.51, "structure_Å": "Fe -0.108 0.228 0.494; P -0.069 2.611 0.674; P 1.033 1.523 2.121; P -1.970 1.686 0.440; P -0.231 -0.022 2.863; P -2.073 0.059 1.815; C 2.835 -1.818 2.009; C 0.868 -3.380 1.916; C 2.579 -3.404 0.087; C -2.954 -1.422 -1.433; C -2.221 0.228 -3.103; C -1.338 -2.118 -3.203; C 0.295 2.365 -2.731; C 2.576 1.671 -2.118; C 1.366 0.354 -3.836; C 1.815 -2.501 1.087; C -1.735 -0.955 -2.257; C 1.185 1.126 -2.507; C -0.253 -1.671 -0.310; C 1.613 -0.391 -0.464; C 1.058 -1.512 0.220; C -0.505 -0.719 -1.361; C 0.699 0.109 -1.460; H 3.526 -1.170 1.447; H 3.439 -2.584 2.521; H 2.339 -1.206 2.775; H 0.263 -2.776 2.607; H 1.456 -4.097 2.511; H 0.190 -3.962 1.273; H 1.883 -3.903 -0.607; H 3.138 -4.180 0.635; H 3.296 -2.817 -0.509; H -3.298 -0.636 -0.745; H -2.758 -2.330 -0.847; H -3.778 -1.653 -2.125; H -3.115 -0.088 -3.663; H -1.480 0.563 -3.839; H -2.509 1.079 -2.468; H -2.180 -2.355 -3.872; H -1.089 -3.023 -2.628; H -0.467 -1.862 -3.824; H -0.773 2.139 -2.776; H 0.443 3.094 -1.923; H 0.585 2.848 -3.678; H 2.556 2.154 -1.128; H 2.877 2.430 -2.856; H 3.347 0.885 -2.117; H 1.976 -0.551 -3.684; H 1.882 0.997 -4.567; H 0.407 0.050 -4.276; H -0.962 -2.423 0.023; H 2.595 0.025 -0.264"}}}, "run_times": ["r²SCAN single point on a molecule, to choose its spin, in VASP (52 atoms): 97 s on 16 vCPUs (AMD EPYC).", "rev-vdW-DF2 relaxation of a crystal and its cell in VASP (208 atoms): 3,620 s on 32 vCPUs (Intel Xeon).", "single points on a crystal, up to r²SCAN+rVV10, in VASP (208 atoms): 1,610 s on 32 vCPUs (AMD EPYC).", "single points on a crystal, up to PBE0, in VASP (208 atoms): 16,809 s on 32 vCPUs (AMD EPYC).", "rev-vdW-DF2 single point on a molecule in its crystal's shape, in VASP (52 atoms): 161 s on 16 vCPUs (AMD EPYC).", "a search of a molecule's shapes, with the learned potential OrbMol-v2 (52 atoms): 298 s on 8 vCPUs (AMD EPYC).", "rev-vdW-DF2 relaxation of a molecule in VASP, 3 runs (52 atoms): 962 to 1,430 s each on 16 vCPUs (AMD EPYC).", "single points on a molecule, up to r²SCAN+rVV10, in VASP (52 atoms): 502 s on 16 vCPUs (Intel Xeon).", "single points on a molecule, up to PBE0, in VASP (52 atoms): 388 s on 16 vCPUs (AMD EPYC)."]}